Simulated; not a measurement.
{"formula": "Al2VS4", "space_group": "C2/m", "property": "electric field gradients and quadrupole couplings", "method": {"name": "r²SCAN", "program": "dft", "known_error": "In our tests on 74 crystals, none a known magnet or with a U, 83 quadrupole couplings lay typically 10% from the measured ones, but small ones can be far off, and in four salts with nearly degenerate d orbitals Fe's Mössbauer splittings were mostly 1.6 to 3 times too large."}, "notes": ["The gradients are for atoms at rest. Vzz is the tensor's principal value of largest size. A coupling is the size of eQVzz/h, for the isotope's tabulated quadrupole moment Q (Stone, IAEA, INDC(NDS)-0833, 2021). A site's number counts its element's sites in the structure's order.", "The gradients are those of the magnetic state, whose order, uneven filling of the orbitals or slight distortion can give a site a gradient or an asymmetry that the structure's symmetry forbids. Where it makes a site's atoms differ, the largest is given. An NQR line leaves out the hyperfine field of that order, which would split it.", "The remaining notes are on the crystal's structure and ground state.", "r²SCAN can choose the wrong magnetic order, or give one to a crystal that really has none."], "caution": "The crystal's structure or ground state is in some doubt; see the notes after the results.", "values": {"sites": {"Al": {"Vzz_1e21_V_per_m2": -0.56, "asymmetry": 0.42, "Vzz_axis": "towards a neighbouring S", "isotope": "27Al", "quadrupole_coupling_size_MHz": 2.0, "highest_NQR_line_MHz": 0.582}, "V": {"Vzz_1e21_V_per_m2": -1.27, "asymmetry": 0.68, "isotope": "51V", "quadrupole_coupling_size_MHz": 1.59, "highest_NQR_line_MHz": 0.324}, "S1": {"Vzz_1e21_V_per_m2": -2.65, "asymmetry": 0.59, "isotope": "33S", "quadrupole_coupling_size_MHz": 4.44, "highest_NQR_line_MHz": 2.35}, "S2": {"Vzz_1e21_V_per_m2": -2.44, "asymmetry": 0.11, "isotope": "33S", "quadrupole_coupling_size_MHz": 4.1, "highest_NQR_line_MHz": 2.05}}}, "structure": {"cell": {"a": 12.781, "b": 3.494, "c": 6.019, "beta": 116.02}, "sites": [["Al", "4i", 0.2664, 0, 0.2846], ["V", "2a", 0, 0, 0], ["S", "4i", 0.1273, 0, 0.4543], ["S", "4i", 0.3604, 0, 0.0177]], "relaxed_in": "r²SCAN", "starting_structure": "a calculated one from the Alexandria database"}, "ground_state": {"method": "r²SCAN", "program": "dft", "energy_above_hull_meV_per_atom": 20, "magnetic_order": "antiferromagnetic"}, "notes_on_the_results": {"notes": ["By Löwdin's projections, Al's p orbital along the axis of Vzz holds 0.57 electrons, and the two across it 0.56 each on average. These counts move charge from anions to cations, so they compare only between sites with like neighbours, and to about 0.03 electron. In our tests an imbalance of under 0.2 electron followed the gradient poorly.", "The remaining notes are on the crystal's structure and ground state.", "Without a U, the gap in r²SCAN of a compound with moments on an open d shell can be several times too narrow."]}, "run_times": {"this_property": ["r²SCAN single point with electric field gradients (14 atoms, 180 k-points, spin-polarised): 13 s on 16 vCPUs (AMD EPYC).", "r²SCAN single point (14 atoms, 180 k-points, spin-polarised): 10 s on 16 vCPUs (AMD EPYC).", "Together these used 6.1 vCPU-minutes."]}}